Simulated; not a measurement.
{"formula": "FePdAu", "space_group": "I4mm", "property": "magnetic ground state among collinear orders", "method": {"name": "r²SCAN", "program": "dft", "known_error": "On metals of V to Ni other than oxides and halides in our tests, it told rightly whether a magnet has a net moment or is an antiferromagnet in 82 of 96, made strong magnets' net moments 14% too large on average, and gave moments to 13 of 22 that have no magnetic order. Its competing phases and elements may have used any of our builds. Put on one zero, their energies agreed within 0.13 meV per atom in nine of ten, but about one magnetic run in fifty ended in another state."}, "notes": ["The moments are spins alone, and a site's is that within a sphere whose radius is about 0.4 of its atom's shortest bond.", "The values with spin–orbit coupling rest on a further run, with no atom moved and the spins started along c. All the others leave it out.", "Moments that are too large can reverse the polarisation's sign, as they do in iron.", "r²SCAN puts the magnetic metals Cr, Fe and Co too low in energy beside many of their compounds, so one that has been made can seem unstable, most of all where that element is among its competing phases.", "In our tests r²SCAN made most magnetic metals' net moments too large, a few by over half. A weak moment can be several times too large, and even a large one may not be real."], "caution": "Some of these results are doubtful; see the notes after them.", "structure": {"cell": {"a": 2.796, "c": 11.52}, "sites": [["Fe", "2a", 0, 0, 0], ["Pd", "2a", 0, 0, 0.349], ["Au", "2a", 0, 0, 0.665]], "relaxed_in": "r²SCAN", "starting_structure": "a calculated one from the Alexandria database"}, "values": {"magnetic_order": "ferromagnetic", "kind_of_order_is_decided_in_this_method": false, "net_moment_μB_per_formula_unit": 3.52, "magnetisation_T": 0.91, "site_moments_μB": {"Fe": 3.3, "Pd": 0.28, "Au": 0.05}, "spin_polarisation_at_fermi_level_percent": -65, "with_spin_orbit": {"sizes_of_spin_moments_μB": {"Fe": 3.31, "Pd": 0.29}, "net_spin_moment_μB_per_formula_unit": 3.54}, "without_it_on_the_same_k_points": {"sizes_of_spin_moments_μB": {"Fe": 3.31, "Pd": 0.29}, "net_spin_moment_μB_per_formula_unit": 3.55}, "list_of_orders": [{"order": "spins opposed in none of the Fe–Fe pairs at 2.80 Å and all at 6.08 Å", "energy_meV_per_magnetic_atom": -6.1}, {"order": "spins opposed in none of the Fe–Fe pairs at 2.80 Å and half at 6.08 Å", "energy_meV_per_magnetic_atom": -3.7}, {"order": "parallel spins", "energy_meV_per_magnetic_atom": 0}, {"order": "spins opposed in 1/4 of the Fe–Fe pairs at 2.80 Å and 1/4 at 6.08 Å", "energy_meV_per_magnetic_atom": 50}, {"order": "spins opposed in all of the Fe–Fe pairs at 2.80 Å and half at 6.08 Å", "energy_meV_per_magnetic_atom": 217}]}, "ground_state": {"method": "r²SCAN", "program": "dft", "energy_above_hull_meV_per_atom": 44}, "notes_on_the_results": {"notes": ["By their coarse meshes of k-points, the list's energies can be several meV off.", "The polarisation is averaged over about 0.1 eV, and is negative since it favours the minority spin.", "The magnetic order is undecided, since the lowest states are too close to rank with confidence. One of them has opposed spins and no net moment, and the values are for another.", "This is the lowest state found from nine collinear starts. The list's distances and energies, per Fe, are from rougher runs with fewer k-points, on the structure relaxed from parallel spins. With the two compared states relaxed and with the full k-points, the best other state lies within 0.1 meV per Fe of it. The list leaves out further states, from +93 up."]}}